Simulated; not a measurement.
{"formula": "La2ZrS5", "space_group": "Pnma", "property": "vacancy", "of": {"defect": "S vacancy", "site": ["S", "8d", 0.0762, 0.5339, 0.6739], "charge": 0}, "method": {"name": "r²SCAN supercell, relaxed in a fixed cell", "program": "dft", "known_error": "In 25 pure metals the vacancy's energy was 0.3 eV from the measured one on average and up to 1.1 eV off, and five vacancies other than O's in compounds with a gap were 0.2 to 1.1 eV too low; no alloy or metallic compound was checked, and of magnetic compounds only two oxides, whose O vacancies were 0.3 and 0.9 eV too high."}, "notes": ["It is in a supercell of 64 atoms that repeats every 11.1 Å.", "In the compound the chemical potential of S is at most its element's, and wherever it is lower, the vacancy costs less by as much.", "This functional tends to spread electrons that may really be localised, with a distortion and a deep level, and no starting structure was made to localise a single one.", "Only the neutral defect was calculated, though in a crystal with a gap a charged one may cost less.", "An element's sites are numbered in the order in which the structure lists them.", "The remaining notes are on the crystal's structure and ground state.", "The gap in r²SCAN is typically 20 to 30% too narrow, by our tests."], "caution": "Some of these results are doubtful; see the notes after them.", "structure": {"cell": {"a": 11.599, "b": 8.224, "c": 7.445}, "sites": [["La", "8d", 0.1724, 0.0013, 0.0529], ["Zr", "4c", 0.0093, 0.25, 0.5729], ["S", "4c", 0.0046, 0.25, 0.9417], ["S", "4c", 0.19, 0.25, 0.3576], ["S", "4c", 0.2932, 0.25, 0.8368], ["S", "8d", 0.0762, 0.5339, 0.6739]], "relaxed_in": "r²SCAN", "starting_structure": "a measured one from the Crystallography Open Database"}, "values": {"formation_energy_with_its_atom_put_in_its_element_eV": 3.4, "the_same_with_no_atom_moved_eV": 3.9, "element_as": "orthorhombic S₈ (space group Fddd)", "change_of_net_moment_muB": null}, "ground_state": {"method": "r²SCAN", "program": "dft", "energy_above_hull_meV_per_atom": 0, "magnetic_order": "none"}, "notes_on_the_results": {"notes": ["Of the sites that DFT relaxed, the cheapest is S4.", "Relaxing moves the nearest atoms: 2 Zr by 0.16 Å outwards on average; 2 La by 0.12 Å outwards.", "It has a moment of 0.27 μB. This cell's electrons don't divide between the spins in whole numbers, as a lone defect's would, so its moment is unsure. The crystal's gap in r²SCAN is 1.42 eV, and the vacancy leaves 2.0 electrons in the conduction band or near it. Electrons or holes crowd the band of so small a cell, and an estimate of that, 0.11 eV, has been taken off the energy. Even so, the vacancy's energy can lie 0.5 eV from a lone one's.", "A learned potential (PET-OMat) gave DFT its first guesses, and found no other low minimum by pushing the atoms around this vacancy. Also relaxed: S1, 0.03 eV higher (its largest move is S's 0.29 Å and its highest filled level lies about 1.4 eV above the valence band); S3, 0.75 eV higher (its largest move is S's 0.15 Å and its highest filled level lies about 1.1 eV above the valence band). A further site was relaxed only with that potential, which puts S2 higher, though it can misrank them."]}, "run_times": {"this_property": ["The learned potential PET-OMat, relaxations of a supercell with a vacancy (63 atoms, 4 defect positions): 46 s on 16 vCPUs (AMD EPYC).", "r²SCAN relaxation in a fixed cell, 5 runs (4 k-points): from 22 s (64 atoms, 5 steps) to 42 s (63 atoms, spin-polarised, 4 steps) on 16 vCPUs (AMD EPYC), summing to 2.4 min.", "r²SCAN single point, 10 runs (63 atoms): from 30 s (16 k-points) to 1.7 min (16 k-points, spin-polarised) on 16 vCPUs (AMD EPYC), summing to 8.2 min.", "r²SCAN single point, 4 runs: from 18 s (32 atoms, 8 k-points) to 32 s (63 atoms, 4 k-points) on 4 vCPUs (AMD EPYC), summing to 1.8 min.", "Together these used 3.1 vCPU-hours.", "Its runs, timed or not, include those on the perfect crystal, but not any shared ones behind its element's energy."]}}